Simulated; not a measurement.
{"formula": "Na3Sc3PaSe8", "space_group": "R-3m", "property": "refractive index and optical absorption", "method": {"name": "r²SCAN+rVV10 by independent particles, moved to HSE06's gap, without excitons, local fields, phonons or spin–orbit coupling", "program": "dft", "known_error": "In our test on PbTe, whose gap spin–orbit coupling nearly closes, this method falsely made it a solar cell of 28% efficiency."}, "notes": ["Spin–orbit coupling, which is left out, splits a partly filled f shell, and may change the gap and this spectrum markedly.", "The onsets share the error of HSE06's gap. We have no test on such magnets, and in our tests on four magnetic dioxides of actinides HSE06 missed the measured gap by 0.3 eV on average.", "The remaining notes are on the crystal's structure and ground state.", "Few compounds of Pa have been made, so a missing competing phase is likelier than usual.", "A partly filled 5f shell has several states in r²SCAN, and a calculation can end in one that is up to 0.1 eV per atom above the lowest, with another gap and another ranking of the magnetic orders.", "r²SCAN puts the filled 5f levels of protactinium too high and the empty ones too low, so the real gap may be much wider than r²SCAN's.", "The ground state's band edges weren't searched for again with spin–orbit coupling, so its gap with that may be too wide. The ground state's two gaps alone don't show whether spin–orbit coupling has inverted the bands.", "With spin–orbit coupling a gap in r²SCAN+rVV10 is usually too narrow, unless the bands are inverted, so it needn't be nearer the real one than the gap without.", "r²SCAN+rVV10 can choose the wrong magnetic order, or give one to a crystal that really has none."], "caution": "Some of these results are doubtful; see the notes after them.", "structure": {"cell": {"a": 7.915, "c": 20.498}, "sites": [["Na", "9d", 0.5, 0, 0.5], ["Sc", "9e", 0.5, 0, 0], ["Pa", "3a", 0, 0, 0], ["Se", "6c", 0, 0, 0.2597], ["Se", "18h", 0.1594, 0.8406, 0.591]], "relaxed_in": "r²SCAN+rVV10", "starting_structure": "a calculated one from the Alexandria database"}, "values": {"refractive_index_at_long_wavelengths": 2.43, "electronic_permittivity": 5.91, "refractive_index_at_589_nm": 2.39, "refractive_index_at_589_nm_by_polarisation": {"across c": 2.43, "along c": 2.31}, "birefringence_at_long_wavelengths": 0.251, "birefringence_at_589_nm": 0.131, "abbe_number": null, "onset_of_direct_absorption_at_1_per_μm_eV": 1.64, "onset_above_band_gap_eV": 0.03, "onset_of_direct_absorption_at_10_per_μm_eV": 3.9, "direct_absorption_at_589_nm_per_μm": 3.7, "efficiency_of_an_ideal_solar_cell_0.5_μm_thick_by_direct_absorption_percent": 25.1}, "ground_state": {"method": "r²SCAN+rVV10", "program": "dft", "energy_above_hull_meV_per_atom": 29, "magnetic_order": "antiferromagnetic", "kind_of_order_is_decided_in_this_method": false}, "notes_on_the_results": {"notes": ["Spin–orbit coupling takes much of r²SCAN+rVV10's gap, so this spectrum, which lacks it, may be far from the real one.", "Every transition is moved up by 1.33 eV, which makes the least direct gap 1.63 eV, as in HSE06. That is also its band gap, to within 0.02 eV.", "The transition across r²SCAN+rVV10's least direct gap is weak: its Kane energy 2|p|²/m is 0.04 eV, as a mean over polarisations (0.05 across c and 0.01 along c). That is summed over the 3 transitions within about 0.03 eV of the lowest. The first transition at that point whose mean Kane energy is 1 eV or more lies 2.23 eV higher.", "The polarisations' onsets lie close together: their spread, from where one reaches 1 per μm to where all do, is 0.07 eV.", "Up to 9 eV, the mean ε₂, smoothed by 0.1 eV, has peaks of 1.3 at 1.9 eV, 9.7 at 4.2 eV and 8.9 at 6.1 eV.", "Light of 589 nm lies above the direct gap, so the index there is the real part of a complex one, which we haven't tested and which can change fast with the wavelength. The mean index doesn't rise from 656 nm to 486, where it is 2.56 and 2.45, so it has no Abbe number.", "Sunlight (AM1.5G) offers 25.2 mA/cm² above the band gap of 1.61 eV, of which a film 500 nm thick on a mirror, with no reflection at its front, absorbs 20.9. With only the radiative loss of a perfect absorber with that gap, a film's efficiency would be 25.1%. That is as uncertain as the absorption near the edge.", "The shift exceeds the gap that it corrects, so the strength of the absorption near the edge is uncertain. Where that absorption is strong, the index is uncertain too, even at long wavelengths. In a magnet one shift for all transitions is crude, and those within an ion's own shell, which colour many such crystals, are missing. With Pa, spin–orbit coupling could lower the edge by anything from almost nothing to about 1.2 eV, and no value from this spectrum is corrected for that. If p, d or f levels of Pa form a band edge, spin–orbit coupling mixes them, which can brighten a weak or forbidden transition, though not one that parity forbids. r²SCAN+rVV10 misplaces the f levels of Pa, so the transitions from or to them are unreliable.", "The order of its spins splits polarisations that the given structure makes alike, so the spread of the onsets is unsure, and the birefringence may owe something to that order.", "The remaining notes are on the crystal's structure and ground state.", "The ground state's moments on protactinium are the spins alone, without the orbital moments that spin–orbit coupling brings. The real moments on protactinium, and their order, may be quite different, or they may vanish.", "The magnetic order is undecided, since the lowest states are too close to rank with confidence. The spins lie 7.9 Å or more apart and hardly couple, so they would be paramagnetic at all but the lowest temperatures.", "The gap depends on the order: in r²SCAN+rVV10 and on the same k-points, another state, with a net moment of 1.0 μB per formula unit, has a gap that is 0.05 eV narrower."]}, "run_times": {"this_property": ["HSE06 single point with band energies, 2 runs (30 atoms, 15 k-points, bands at 6 k-points, spin-polarised): 11 to 18 min each on 32 vCPUs (Intel Xeon).", "PBEsol+U single point, 2 runs (30 atoms, 4 k-points, spin-polarised): 53 to 99 s each on 4 vCPUs (Intel Xeon).", "PBEsol+U single point (30 atoms, 4 k-points, spin-polarised): 2.0 min on 16 vCPUs (Intel Xeon).", "PBEsol+U search for the lowest filling of the orbitals (30 atoms, 4 k-points, spin-polarised, light settings): 71 s on 4 vCPUs (Intel Xeon).", "r²SCAN+rVV10 single point with independent-particle optics, 2 runs (30 atoms, 64 k-points, spin-polarised): 1.7 min (1 k-point for the optics, 92 empty bands) and 89 min (189 empty bands, k·p interpolation between the k-points) on 16 vCPUs (Intel Xeon).", "Together these used 40 vCPU-hours."]}}